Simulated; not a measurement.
{"formula": "Pd7Se2", "space_group": "P2_1/c", "property": "pair of antisites", "of": {"defect": "Pd and Se on each other's sites", "charge": 0}, "method": {"name": "r²SCAN supercell, relaxed in a fixed cell", "program": "dft", "known_error": "It wasn't checked against measurement; in seven tests a larger cell changed it by up to 0.34 eV, and may change it by more where the two atoms aren't neighbours or leave their sites."}, "notes": ["Two nearby atoms of unlike elements, from among Pd and Se, were exchanged in a supercell of 72 atoms that repeats every 10.7 Å, and all atoms were relaxed in the fixed cell.", "An element's sites are numbered in the order in which the structure lists them."], "values": {"energy_to_exchange_two_nearby_atoms_eV": 1.31}, "structure": {"cell": {"a": 5.596, "b": 5.372, "c": 9.485, "beta": 93.62}, "sites": [["Pd", "2a", 0, 0, 0], ["Pd", "4e", 0.0708, 0.1547, 0.2926], ["Pd", "4e", 0.2955, 0.0816, 0.5738], ["Pd", "4e", 0.4696, 0.5985, 0.6498], ["Se", "4e", 0.2733, 0.7281, 0.8787]], "relaxed_in": "r²SCAN", "starting_structure": "a measured one from the Crystallography Open Database"}, "ground_state": {"method": "r²SCAN", "program": "dft", "energy_above_hull_meV_per_atom": 17, "magnetic_order": "none"}, "notes_on_the_results": {"notes": ["The cheapest pair is Pd2–Se (2.46 Å), whose exchange takes 1.31 eV.", "The mean distance to the atoms that were nearest to each site goes from 2.58 to 2.73 Å with Se on Pd2's site (2 Pd and 1 Se, which end at 2.35 to 3.21 Å) and from 2.51 to 2.64 Å with Pd on Se's site (6 Pd and 1 Se, which end at 2.35 to 2.85 Å). The distances that shorten by 0.4 Å or more, to under 3.6 Å, are 1 Pd–Se from 2.90 to 2.48 Å and 1 Pd–Pd from 3.47 to 2.95 Å.", "A learned potential (PET-OMat) gave DFT its first guesses, and found no other low minimum by pushing the atoms around this pair, leaving aside any in which it goes back. Also relaxed: Pd4–Se (2.59 Å), 0.09 eV higher; Pd3–Se (2.49 Å), 0.12 eV higher; Pd1–Se (2.45 Å), 0.17 eV higher; Pd3–Se (2.55 Å), 0.18 eV higher; Pd4–Se (2.48 Å), 0.30 eV higher; Pd2–Se (2.52 Å), 0.37 eV higher. Part of that comparison is only on the relaxation's coarser k-points. The relaxation kept any symmetry that the pair has, which may be all that stops its atoms from going back."]}, "run_times": {"this_property": ["The learned potential PET-OMat, relaxations of a supercell with an antisite pair (72 atoms, 7 defect positions): 58 s on 16 vCPUs (Intel Xeon).", "r²SCAN relaxation in a fixed cell, 8 runs (72 atoms, 18 k-points): from 2.9 min (5 steps) to 4.8 min (7 steps) on 16 vCPUs (AMD EPYC), summing to 30 min.", "r²SCAN single point, 18 runs: from 45 s (18 atoms, 576 k-points) to 12 min (72 atoms, 144 k-points) on 16 vCPUs (AMD EPYC), summing to 91 min.", "r²SCAN single point (18 atoms, 72 k-points): 25 s on 4 vCPUs (AMD EPYC).", "Together these used 32 vCPU-hours.", "Its runs, timed or not, include those on the perfect crystal."]}}